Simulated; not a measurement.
{"formula": "Ca2MnPd4As3", "space_group": "P-4m2", "property": "plasma frequency and Fermi velocity", "method": {"name": "r²SCAN", "program": "The DFT code and BoltzTraP2 26.3.1", "known_error": "In our tests on 28 metals, its plasma frequencies missed the measured ones by 13% in the median and were mostly too high, most of all in the magnets Fe and FeSn, at 1.7 and 2.6 times the measured."}, "notes": ["BoltzTraP2 interpolated the bands from 369 irreducible k-points. The sums over the Fermi surface are at 300 K, without spin–orbit coupling. The plasma frequency is Drude's, unscreened. All electrons are taken to have one mean free path λ, which isn't calculated. Correlations that make electrons heavier are left out.", "These are the figures of the magnetic order that is given, and can change much with that order.", "The remaining notes are on the crystal's structure and ground state.", "r²SCAN can give a metal moments that are too large, or that the real one lacks, and can choose the wrong order."], "structure": {"cell": {"a": 4.16, "c": 10.873}, "sites": [["Ca", "2g", 0, 0.5, 0.2627], ["Mn", "1a", 0, 0, 0], ["Pd", "1c", 0.5, 0.5, 0.5], ["Pd", "1d", 0, 0, 0.5], ["Pd", "2g", 0, 0.5, 0.8581], ["As", "1b", 0.5, 0.5, 0], ["As", "2g", 0, 0.5, 0.6354]], "relaxed_in": "r²SCAN", "starting_structure": "a calculated one from the Alexandria database"}, "values": {"plasma_frequency_eV": 3.02, "rms_fermi_velocity_1e5_m_per_s": 3.7, "resistivity_times_mean_free_path_1e-16_ohm_m2": 21.2, "lowest_plasma_frequency_eV": 2.99, "highest_plasma_frequency_eV": 3.09, "resistivity_times_mean_free_path_along_best_axis_1e-16_ohm_m2": 20.8, "resistivity_times_mean_free_path_along_worst_axis_1e-16_ohm_m2": 22.2}, "ground_state": {"method": "r²SCAN", "program": "dft", "energy_above_hull_meV_per_atom": 79, "magnetic_order": "antiferromagnetic"}, "notes_on_the_results": {"notes": ["The plasma frequency is 2.99 eV in the ab plane and 3.09 along c, with a root mean square of 3.02. On their own k-mesh, these sums have 0.48 states per eV and atom at the Fermi level.", "The resistivity times λ is 20.8 × 10⁻¹⁶ Ω m² in the ab plane and 22.2 along c, with a harmonic mean of 21.2."]}, "run_times": {"this_property": ["r²SCAN single point with band energies, 7 runs (20 atoms, 288 k-points, spin-polarised): from 70 s (bands at 30 k-points) to 7.2 min (bands at 320 k-points) on 16 vCPUs (Intel Xeon), summing to 29 min.", "BoltzTraP2, band interpolation and Boltzmann transport, 4 runs (20 atoms, 18 bands): from 3 s (65 irreducible k-points) to 5 s (147 irreducible k-points) on 4 vCPUs (AMD EPYC), summing to 17 s.", "Together these used 7.7 vCPU-hours."]}}